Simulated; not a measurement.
{"formula": "UO2(H3PO2)(H2PO2)2", "space_group": "P2_12_12_1", "property": "electric field gradients and quadrupole couplings", "method": {"name": "r²SCAN", "program": "dft", "known_error": "In our tests on 74 crystals, 83 quadrupole couplings of various elements lay typically 10% from the measured ones, and within 25% four times in five, though small ones can be far off."}, "notes": ["The gradients are for atoms at rest. Vzz is the tensor's principal value of largest size. A coupling is the size of eQVzz/h, for the isotope's tabulated quadrupole moment Q (Stone, IAEA, INDC(NDS)-0833, 2021). A site's number counts its element's sites in the structure's order. The gradients are calculated with harder PAW data than usual, which can change the gradients at elements other than U by about a tenth.", "Spin–orbit coupling is left out, which can move the gradients at and beside U. In our tests it moved some heavy elements' by next to nothing, and Bi's in Bi₂Se₃ by over half.", "Our tests had no ²H. Where water or a CH₃, NH₃ or NH₄ group turns, a measured coupling is an average, and can be far smaller.", "The remaining notes are on the crystal's structure and ground state.", "Where empty 5f levels set the gap, that in r²SCAN can be far narrower than a hybrid functional's, and we haven't tested it against measurement.", "With spin–orbit coupling a gap in r²SCAN is usually too narrow, so it needn't be nearer the real one than the gap without."], "caution": "Some of these results are doubtful; see the notes after them.", "structure": {"cell": {"a": 7.157, "b": 7.18, "c": 17.612}, "sites": [["U", "4a", 0.1936, 0.0243, 0.3772], ["H", "4a", -0.0001, 0.574, 0.3982], ["H", "4a", 0.0887, 0.9332, 0.5582], ["H", "4a", 0.1027, 0.6791, 0.7019], ["H", "4a", 0.2155, 0.2763, 0.5631], ["H", "4a", 0.2266, 0.4936, 0.2818], ["H", "4a", 0.2238, 0.8062, 0.1844], ["H", "4a", 0.2341, 0.5439, 0.4814], ["P", "4a", 0.0532, 0.616, 0.4729], ["P", "4a", 0.1394, 0.1933, 0.6279], ["P", "4a", 0.2143, 0.3539, 0.2261], ["O", "4a", 0.0327, 0.7931, 0.845], ["O", "4a", 0.0649, 0.8287, 0.4789], ["O", "4a", 0.0761, 0.0227, 0.9713], ["O", "4a", 0.1132, 0.9819, 0.6108], ["O", "4a", 0.1072, 0.4331, 0.1587], ["O", "4a", 0.1011, 0.2189, 0.4281], ["O", "4a", 0.1338, 0.1778, 0.2614], ["O", "4a", 0.22, 0.1762, 0.8294]], "relaxed_in": "r²SCAN", "starting_structure": "a calculated one from the Materials Project"}, "values": {"sites": {"U": {"Vzz_1e21_V_per_m2": 100, "asymmetry": 0.21, "Vzz_axis": "towards a neighbouring O"}, "H1": {"Vzz_1e21_V_per_m2": 1.59, "asymmetry": 0.02, "isotope": "2H", "quadrupole_coupling_size_MHz": 0.11, "highest_NQR_line_MHz": 0.083}, "H2": {"Vzz_1e21_V_per_m2": 2.47, "asymmetry": 0.11, "isotope": "2H", "quadrupole_coupling_size_MHz": 0.171, "highest_NQR_line_MHz": 0.132}, "H3": {"Vzz_1e21_V_per_m2": 1.57, "asymmetry": 0.0, "isotope": "2H", "quadrupole_coupling_size_MHz": 0.109, "highest_NQR_line_MHz": 0.082}, "H4": {"Vzz_1e21_V_per_m2": 1.62, "asymmetry": 0.02, "isotope": "2H", "quadrupole_coupling_size_MHz": 0.112, "highest_NQR_line_MHz": 0.085}, "H5": {"Vzz_1e21_V_per_m2": 1.54, "asymmetry": 0.02, "isotope": "2H", "quadrupole_coupling_size_MHz": 0.106, "highest_NQR_line_MHz": 0.08}, "H6": {"Vzz_1e21_V_per_m2": 1.6, "asymmetry": 0.02, "isotope": "2H", "quadrupole_coupling_size_MHz": 0.111, "highest_NQR_line_MHz": 0.084}, "H7": {"Vzz_1e21_V_per_m2": 1.6, "asymmetry": 0.03, "isotope": "2H", "quadrupole_coupling_size_MHz": 0.11, "highest_NQR_line_MHz": 0.084}, "P1": {"Vzz_1e21_V_per_m2": -2.42, "asymmetry": 0.88}, "P2": {"Vzz_1e21_V_per_m2": 4.78, "asymmetry": 0.63}, "P3": {"Vzz_1e21_V_per_m2": -2.85, "asymmetry": 0.38}, "O1": {"Vzz_1e21_V_per_m2": 8.66, "asymmetry": 0.17, "isotope": "17O", "quadrupole_coupling_size_MHz": 5.36, "highest_NQR_line_MHz": 1.6}, "O2": {"Vzz_1e21_V_per_m2": 8.22, "asymmetry": 0.63, "isotope": "17O", "quadrupole_coupling_size_MHz": 5.09, "highest_NQR_line_MHz": 1.43}, "O3": {"Vzz_1e21_V_per_m2": 9.06, "asymmetry": 0.12, "isotope": "17O", "quadrupole_coupling_size_MHz": 5.61, "highest_NQR_line_MHz": 1.68}, "O4": {"Vzz_1e21_V_per_m2": 11.9, "asymmetry": 0.54, "isotope": "17O", "quadrupole_coupling_size_MHz": 7.37, "highest_NQR_line_MHz": 2.11}, "O5": {"Vzz_1e21_V_per_m2": 8.42, "asymmetry": 0.18, "isotope": "17O", "quadrupole_coupling_size_MHz": 5.21, "highest_NQR_line_MHz": 1.55}, "O6": {"Vzz_1e21_V_per_m2": 0.65, "asymmetry": 0.64, "isotope": "17O", "quadrupole_coupling_size_MHz": 0.405, "highest_NQR_line_MHz": 0.114}, "O7": {"Vzz_1e21_V_per_m2": 8.43, "asymmetry": 0.34, "isotope": "17O", "quadrupole_coupling_size_MHz": 5.22, "highest_NQR_line_MHz": 1.53}, "O8": {"Vzz_1e21_V_per_m2": -0.62, "asymmetry": 0.65, "isotope": "17O", "quadrupole_coupling_size_MHz": 0.384, "highest_NQR_line_MHz": 0.108}}}, "ground_state": {"method": "r²SCAN", "program": "dft", "energy_above_hull_meV_per_atom": 109, "magnetic_order": "none"}, "notes_on_the_results": {"notes": ["Where the asymmetry is near 1, Vzz's sign and axis say little.", "The remaining notes are on the crystal's structure and ground state.", "The ground state's band edges weren't searched for again with spin–orbit coupling, so its gap with that may be too wide."]}, "run_times": {"this_property": ["r²SCAN single point with electric field gradients (76 atoms, 60 k-points, 800 eV cutoff): 3.8 min on 16 vCPUs (AMD EPYC)."]}}